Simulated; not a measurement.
{"defect": "a dangling bond on O, backed by one Si", "place": "5.5 Å into the amorphous SiO₂ from interface 1, strained Si₀.₅Ge₀.₅(001) under SiO₂", "stack": "SiO₂ on strained Si₀.₅Ge₀.₅(001)", "series": ["the dangling bond left at site 115 in a stack of SiO₂ on Si(001) (model 3), and in stacks of the same bonding, by the channel's share of Ge", "the dangling bonds of one stack, in a stack of SiO₂ on strained Si₀.₅Ge₀.₅(001)"], "model": "The clean cell has 208 atoms and is 10.9 × 10.9 Å in the plane. It repeats 18 Å of Si₀.₅Ge₀.₅ and 12 Å of amorphous SiO₂, with no vacuum. In the plane the Si₀.₅Ge₀.₅ has r²SCAN's lattice constant of Si (a = 5.444 Å). The alloy is ordered, but its atoms that bond to the film's anions are all Si, and so are those that bear H. Its band edges are those of a 16-atom cell, which in r²SCAN lay within 0.06 eV (about 10% of the gap) of the mean of six random 64-atom ones. The film is one small, fully bonded network of about 2.2 g/cm³, which stands in for the glass. The channel's atoms with one, two and three bonds to O number 2, 5 and 2 at interface 1, and 2, 5 and 0 at interface 2. The cell has the bonds of a model of SiO₂ on Si(001). That is one of 48 networks that were annealed by switching bonds under a model of springs, with six H atoms on chosen sorts of site. The learned potential PET-MAD relaxed the lowest, and r²SCAN chose among eight for a low energy, a clean gap, a small field in the channel and a usual density. The cell was aged until 47 anneals and pushes with PET-MAD proposed nothing that r²SCAN put 0.01 eV lower. r²SCAN then relaxed its atoms and its period. A real interface has many local structures, and this is only one. The disorder of so small a cell leaves a built-in field of about 0.5 V/nm in the film, in HSE06, which shifts its levels with depth.", "method": "Plane-wave PAW DFT in our DFT code, with waves that fade out about a cutoff of 510 eV and end at 561, the one k-point (¼, ¼, ¼) and 0.01 eV of Gaussian smearing. The meta-GGA r²SCAN and the screened hybrid HSE06 each relaxed all the atoms, at a fixed lattice. The learned potential PET-MAD, which knows no charge, relaxed 11 starts near this site and proposed 4 forms. Rough neutral single points, and then the relaxed states' orbitals, suggested which charges could be stable with the Fermi level between about -1.6 and 2.5 eV on HSE06's scale below. No charge past ±4 was tried, nor past ±2 in a cell that differs from the clean one only by an O atom or an added H. r²SCAN relaxed the likeliest forms, and some that were built by rule, with the charge +1, 0 or −1. For the bare neutral, HSE06 also had three starts with the O pushed 0.45 Å aside. HSE06 relaxed the lowest of them and further starts, with the charge 0 or −1. Each charge's lowest state was then solved again, in every functional, with a free spin and a search for lower electronic states. A charge counts only if it stays at the defect. Its periodic images are removed by this study's own solution of Komsa and Pasquarello's model, with a Gaussian charge and a fitted dipole between layers of calculated permittivity, lined up at the far atoms. As a check, HSE06 relaxed each state again in a cell of twice the area, without that search. A layer's band edges are calculated apart, in the same functional on a k-mesh, and lined up by the potential at its inner atoms. They are the bulk material's, and lack a thin layer's confinement, though a monolayer's are those of the lone sheet. A crystal's have r²SCAN's shift from spin–orbit coupling, which nothing else has, and a glass's lie in the tails of its bands. No energy has vibrations or temperature.", "known_errors": "Against 10 measured levels of dangling bonds at Si and SiC under SiO₂, HSE06 was 0.58 eV off on average (28% of the gap). That failed our check, as it did no better between like cases than predicting no change. On Si its +1/0 levels were on average 0.31 eV too low (28%), and its 0/−1 levels 0.13 eV too high (12%). On SiC those of a C adatom over a second-layer C, which may not be the measured centre, were 2.01 eV too high (62%). Against 46 measured levels of main-group defects in bulk crystals, placed in the middle of such stacks' channels, HSE06 gave a value for 43, and was 0.13 eV off on average (7% of the gap). That missed our marks, but beat predicting no change between like cases. Against 24 measured levels of transition metals placed likewise, HSE06 was 0.18 eV off on average (13% of the gap). That passed our check. Against 9 measured levels in insulators, which are less surely assigned, HSE06 gave a value for 7, and was 0.54 eV off on average (8% of the insulator's calculated gap), mostly too low. That missed our marks, but beat predicting no change between like cases. Against 36 measured valence offsets at insulators, HSE06 was 0.73 eV off on average (36% of their size), mostly too low. That missed our marks, but beat predicting no change between like cases. HSE06's isotropic hyperfine couplings were a median of 22% from 9 measured ones. That missed our marks, but beat predicting no change between like cases. This stack's HSE06 barrier for electrons from Si₀.₅Ge₀.₅ into amorphous SiO₂, as a mean over its interfaces, is 0.70 eV (23%) under one laboratory's measurement. A 4×4 k-mesh moved r²SCAN's formation energies of seven defects by up to 0.03 eV (about 1%) in a stack on Si that is 12 Å wide, and a Si vacancy's by 0.18 eV (about 5%) in one of 11 Å. The search for forms had one round unless the method says two, and it can miss a lower one, above all in a glass. After one round, a harder search put some charge over 0.1 eV lower in r²SCAN in 18 of 70 random defects, by 0.55 eV on average (19% of those formation energies) and up to 1.3. After two, a third round did so in 8 of 50 others, by 0.47 eV on average (23% of those formation energies) and up to 1.0. A state with fewer than two unpaired electrons had our DFT code's light search for lower electronic states, and its standard one lowered none of 180 such states. In 139 defects, VASP's r²SCAN levels on the same structures differed by 0.02 eV on average (0.8% of the first layer's HSE06 gap).", "notes": ["It was made by taking an H atom off, so its formation energy counts from the passivated site.", "None of the other charges that were tried gave HSE06 a deep level in that range. This cell can't show a shallow level.", "The defect may have further levels in its own layer's wider gap, since a charge whose orbital lies in the bands of Si₀.₅Ge₀.₅ can't be kept on it here."], "conventions": "Edges, levels and orbitals count from each functional's own valence edge of Si₀.₅Ge₀.₅, where that layer comes nearest to the defect. A formation energy has the Fermi level there, and exchanges atoms with H₂ molecules. Atoms keep their numbers in the clean stack. The near atoms' places count from the defect's centre, with z across the layers. Each is at its periodic image nearest that, so a bond may cross the cell's edge. An IAO charge is an atom's charge in our DFT code's intrinsic atomic orbitals.", "the_site_in_the_clean_stack_in_HSE06": {"atoms": [{"atom": "H115", "bonds_angstrom": ["O 0.960"], "iao_charge": 0.4}, {"atom": "O114", "bonds_angstrom": ["H 0.960", "Si 1.611"], "bond_angles_degrees": [120.6], "iao_charge": -0.86}]}, "band_edges_eV": {"HSE06": {"Si₀.₅Ge₀.₅": {"valence": 0.0, "conduction": 0.74}, "amorphous SiO₂": {"valence": -4.32, "conduction": 3.15}}, "HISS": {"Si₀.₅Ge₀.₅": {"valence": 0.0, "conduction": 0.98}, "amorphous SiO₂": {"valence": -4.86, "conduction": 3.68}}, "TASK": {"Si₀.₅Ge₀.₅": {"valence": 0.0, "conduction": 0.72}, "amorphous SiO₂": {"valence": -4.12, "conduction": 4.38}}, "r²SCAN": {"Si₀.₅Ge₀.₅": {"valence": 0.0, "conduction": 0.42}, "amorphous SiO₂": {"valence": -3.7, "conduction": 2.67}}, "G₀W₀ from HSE06, in the bulk crystal, on HSE06's scale, with no like correction to the defect's levels": {"known_error": "G₀W₀'s edges aren't shown to be better than the hybrids'. It has no vertex terms or vibrations, its gap of Si is 1.41 eV, or 26% over the 1.12 measured at room temperature, and a start from r²SCAN made seven crystals' gaps 6 to 15% narrower.", "Si₀.₅Ge₀.₅": {"valence": -0.55, "conduction": 0.43}}}, "lowest held charges as the Fermi level rises through the gap of Si₀.₅Ge₀.₅": {"HSE06": ["−1"], "HISS": ["−1"], "TASK": ["−1"], "r²SCAN": ["−1"]}, "charge_states": [{"charge": "−1", "formation_energy_eV": {"HSE06": 2.5, "HISS": 2.78, "r²SCAN": 2.14}, "in_HSE06": {"net_spin_moment_mu_B": 0, "atoms": [{"atom": "O114", "bonds_angstrom": {"Si124": 1.532}, "iao_charge": -1.06, "iao_charge_in_the_clean_stack": -0.86}], "largest_move_of_a_host_atom_angstrom": {"within 5 Å": 0.29, "beyond": 0.19}, "localised_orbitals": [{"eV": -2.23, "spin": "both", "filling": 1.0, "share_on_the_near_atoms": 0.87, "largest_shares": {"O114": 0.64}}, {"eV": -0.67, "spin": "both", "filling": 1.0, "share_on_the_near_atoms": 0.99, "largest_shares": {"O114": 0.84}}, {"eV": -0.64, "spin": "both", "filling": 1.0, "share_on_the_near_atoms": 0.99, "largest_shares": {"O114": 0.83}}], "included_correction_for_periodic_images_eV": 0.17, "near_atoms_angstrom": {"O114": [0.0, 0.0, 0.0], "Si124": [0.13, 0.44, -1.46], "O177": [-0.95, -0.23, -2.53], "O157": [1.6, 0.13, -2.2], "O166": [-0.05, 2.09, -1.78], "O148": [1.1, 1.62, 2.27], "O168": [1.89, 2.45, -0.09], "O162": [-0.84, -0.16, 2.98], "Si126": [0.68, 3.18, -0.87], "Si142": [0.43, 0.73, 3.4], "Si119": [2.29, 2.31, 1.44], "Si127": [3.03, -0.5, -1.96], "O158": [3.61, -0.36, -0.45], "Si138": [-1.59, -1.58, -3.04], "O147": [-0.28, 3.85, 0.25], "O192": [-0.93, -2.96, -2.47], "O150": [-3.18, -1.38, 2.3]}}, "change of HSE06's formation energy in a cell of twice the area, eV": 0.01, "higher_forms_without_the_electronic_search": {"r²SCAN": [{"eV_higher": 0.22, "net_spin_moment_mu_B": 0, "new_bonds_angstrom": {"O114–Si126": 1.85}}]}}], "charges_tried_and_not_held": {"HSE06": {"0": "a hole lay in the stack's own filled states, wholly or in part"}, "r²SCAN": {"+1": "a hole lay in the stack's own filled states, wholly or in part", "0": "a hole lay in the stack's own filled states, wholly or in part"}}, "agreement_of_the_functionals": {"formation_energies_of_one_sign": "1 of 1"}, "run_times": ["r²SCAN relaxation in our DFT code, 6 runs (207 to 208 atoms): 57 to 389 s each on 16 vCPUs (AMD EPYC, Intel Xeon).", "search of the defect's forms with the learned potential PET-MAD (207 atoms): 147 s on 16 vCPUs (AMD EPYC).", "r²SCAN single point with a search for lower states in our DFT code, 2 runs (207 to 208 atoms): 110 to 113 s each on 16 vCPUs (AMD EPYC).", "r²SCAN rough single points on the proposed forms in our DFT code (207 atoms): 82 s on 16 vCPUs (AMD EPYC).", "HSE06 relaxation in our DFT code (208 atoms): 292 s on 16 vCPUs (AMD EPYC).", "HSE06 single point with a search for lower states in our DFT code, 2 runs (207 to 208 atoms): 31 to 32 s each on one H200.", "HSE06 relaxation in our DFT code, 5 runs (207 to 416 atoms): 17 to 147 s each on one H200.", "HSE06 relaxation in our DFT code, 3 runs (207 atoms): 127 to 151 s each on one H100.", "HISS single point with a search for lower states in our DFT code (207 atoms): 51 s on one H200.", "HISS single point with a search for lower states in our DFT code (208 atoms): 64 s on one H100.", "TASK single point with a search for lower states in our DFT code, 2 runs (207 to 208 atoms): 99 to 195 s each on 16 vCPUs (AMD EPYC, Intel Xeon)."]}